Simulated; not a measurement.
{"formula": "YSe2", "space_group": "P4/nmm", "property": "relaxed structure and formation energy", "method": {"name": "r²SCAN", "program": "dft", "known_error": "On compounds other than oxides and halides in our tests, it missed measured formation enthalpies by 0.06 eV per atom and volumes by 1.6% on average. Its competing phases and elements may have used any of our builds. Put on one zero, their energies agreed within 0.13 meV per atom in nine of ten, but about one magnetic run in fifty ended in another state."}, "notes": ["A learned potential took the relaxation's first steps, and DFT finished it. No distortion of lower symmetry was looked for, except any that an order of spins or orbitals brings, so the crystal may be unstable against one.", "The hull is built from a list of measured and predicted phases of these elements, in the same method. Most of those were relaxed by a learned potential and then loosely by DFT, which in a few left the potential's cell as it was.", "In our tests the cohesive energies of 22 transition metals missed by 0.4 eV per atom on average, and a compound carries its elements' errors in proportion.", "The states at the Fermi level are averaged over about 0.1 eV.", "A label such as Se1 counts that element's sites, in the structure's order.", "The formation energy is relative to hcp Y (ferromagnetic in r²SCAN, unlike the real metal; the moments lower that metal by about 40 meV per Y atom) and trigonal Se.", "The relaxed crystal is itself among the listed phases, one from the Materials Project."], "values": {"formation_energy_eV_per_atom": -1.789, "energy_above_hull_meV_per_atom": 43, "cohesive_energy_eV_per_atom": 4.85, "band_gap_eV": 0.0, "states_at_fermi_level_per_eV_per_atom": 0.13, "unenhanced_sommerfeld_coefficient_mJ_per_K2_per_mol_of_atoms": 0.3, "density_g_per_cm3": 5.95, "volume_Å3_per_atom": 22.95, "magnetic_order": "none", "dimensions_of_bonding": 3, "is_polar": false, "nearest_neighbours_Å": {"Se–Se": 2.88, "Y–Se": 2.97}, "neighbours": {"Y": "9 Se (1 at 2.97, 4 at 2.99 and 4 at 3.05 Å)", "Se1": "4 Se at 2.88 Å and 4 Y at 3.05 Å", "Se2": "5 Y (1 at 2.97 and 4 at 2.99 Å)"}, "lowest_mixture_of_other_formulas": [{"formula": "Y2Se3", "space_group": "Fddd", "share_of_atoms": 0.833, "formation_energy_eV_per_atom": -2.198, "structure_is_from": "the Materials Project"}, {"formula": "Se", "share_of_atoms": 0.167}], "energy_above_that_mixture_meV_per_atom": 43}, "structure": {"origin_choice": 2, "cell": {"a": 4.072, "c": 8.305}, "sites": [["Y", "2c", 0.25, 0.25, 0.2735], ["Se", "2a", 0.75, 0.25, 0], ["Se", "2c", 0.25, 0.25, 0.6305]], "relaxed_in": "r²SCAN", "before_relaxation": {"source": "a calculated one from the Alexandria database", "space_group": "P4/nmm", "origin_choice": 2, "cell": {"a": 4.072, "c": 8.375}, "sites": [["Y", "2c", 0.25, 0.25, 0.2737], ["Se", "2a", 0.75, 0.25, 0], ["Se", "2c", 0.25, 0.25, 0.6297]]}}, "notes_on_the_results": {"notes": ["Through its 9 Se, Y shares faces with 4 Y, edges with 8 Y, and corners with 4 Y.", "Another structure of this formula, one built by analogy with a form of PmSe₂, in space group P2_1/c, lies 20 meV per atom below the crystal. That structure has a formation energy of −1.808 eV per atom and 23.3 Å³ per atom, and is listed with 12 atoms in its primitive cell. On its own mesh of k-points, that structure's gap is 0.4 eV in r²SCAN (a full calculation, which looks between those k-points, may find it up to 1 eV narrower, or closed).", "No lower state came from starting with parallel spins. The first, coarse run had moments, which died in the relaxation."]}, "run_times": {"relaxation_and_ground_state": ["The learned potential PET-MAD, first guess at the structure, which DFT may not use (6 atoms): 12 s on 4 vCPUs (Intel Xeon).", "r²SCAN single point, 5 runs (6 atoms): from 9 s (216 k-points, light settings) to 17 s (648 k-points) on 4 vCPUs (Intel Xeon), summing to 65 s.", "r²SCAN relaxation, 3 runs (6 atoms): from 7 s (648 k-points, 4 steps) to 23 s (294 k-points, spin-polarised, 6 steps) on 16 vCPUs (Intel Xeon), summing to 46 s.", "r²SCAN single point with band energies (6 atoms, 300 k-points, bands at 160 k-points): 12 s on 4 vCPUs (Intel Xeon).", "Together these used 18 vCPU-minutes."]}}